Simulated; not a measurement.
{"material": "amorphous As₁₉Se₃₇S₃₁Te₁₃", "nominal_atomic_percent": {"As": 19.0, "S": 31.0, "Se": 37.0, "Te": 13.0}, "how_its_cells_were_made": "A learned potential (a NEP) cooled 6 melts of about 100 atoms (starting temperature 1200 K) at 0.7 K/ps, under 0.3 GPa, and another, PET-MAD, annealed them. VASP, in r²SCAN+rVV10 without spin, then relaxed each glass's atoms and volume at 0 K. The melts were cooled under a load, which was chosen to bring six trial glasses near their measured densities. So fast a quench leaves more disorder than a real glass has, and the composition may really crystallise or unmix.", "cell": "Number 1 of 6. One cell's values scatter about the glass's.", "atoms_in_the_cell": {"As": 18, "S": 30, "Se": 36, "Te": 13}, "structure": {"method": "A learned potential's quench, last relaxed in r²SCAN+rVV10 by our DFT code.", "cubic_cell_side_angstrom": 14.273, "positions_angstrom": {"As": [[9.54, 6.86, 10.58], [6.22, 0.75, 3.94], [13.45, 3.67, 12.63], [1.5, 5.86, 4.26], [7.6, 7.79, 1.26], [0.58, 3.24, 9.33], [13.67, 4.37, 1.74], [7.64, 12.06, 2.78], [7.15, 5.24, 8.18], [4.82, 5.88, 5.63], [10.54, 12.59, 8.9], [13.28, 8.32, 4.51], [6.75, 0.66, 13.67], [6.92, 3.53, 12.47], [4.55, 11.53, 10.95], [4.7, 12.76, 5.66], [10.4, 3.4, 11.55], [2.31, 9.31, 12.0]], "S": [[0.88, 6.09, 2.13], [1.29, 8.16, 4.6], [6.39, 2.7, 0.3], [1.42, 1.87, 3.2], [7.13, 11.9, 13.4], [1.85, 1.04, 6.75], [7.71, 5.52, 1.64], [8.0, 0.05, 2.78], [0.37, 14.11, 6.09], [6.46, 14.11, 6.07], [13.11, 5.41, 14.08], [7.95, 1.54, 11.94], [4.72, 0.51, 12.46], [1.09, 2.91, 7.12], [7.38, 7.63, 10.25], [5.0, 8.99, 8.38], [9.1, 11.63, 7.32], [6.99, 5.17, 3.51], [1.13, 9.88, 9.0], [3.18, 6.42, 7.18], [3.82, 4.2, 9.37], [10.04, 12.34, 5.68], [11.65, 2.45, 13.28], [9.32, 12.2, 10.76], [3.68, 6.06, 3.67], [7.73, 8.64, 3.33], [5.91, 10.78, 5.47], [11.92, 4.86, 10.88], [4.63, 13.41, 3.49], [6.22, 5.94, 10.16]], "Se": [[1.08, 11.58, 7.63], [12.32, 6.1, 6.35], [13.72, 14.04, 9.27], [14.01, 9.52, 1.38], [5.33, 11.14, 8.67], [7.11, 2.86, 8.48], [12.16, 9.21, 9.94], [9.5, 0.48, 8.43], [9.44, 5.04, 8.87], [5.18, 8.14, 1.18], [12.48, 13.82, 3.11], [0.98, 2.4, 14.05], [5.5, 13.73, 10.69], [8.9, 4.86, 12.88], [1.97, 5.81, 11.92], [2.28, 1.99, 10.54], [12.9, 1.9, 9.74], [2.57, 10.91, 13.83], [2.12, 9.67, 1.47], [11.87, 1.76, 2.77], [3.64, 5.09, 13.42], [6.38, 10.32, 12.09], [4.38, 3.52, 5.6], [9.53, 9.02, 12.66], [9.61, 11.51, 1.62], [4.33, 9.54, 4.67], [5.93, 12.01, 0.99], [0.92, 7.61, 12.97], [0.45, 10.64, 11.04], [13.08, 11.47, 6.64], [11.72, 9.37, 12.48], [12.67, 9.18, 6.69], [13.35, 10.58, 3.36], [11.61, 4.95, 2.89], [10.03, 8.85, 9.21], [10.97, 7.84, 1.5]], "Te": [[12.27, 3.44, 4.85], [3.02, 8.81, 6.87], [10.16, 9.33, 3.19], [1.36, 13.89, 10.99], [0.35, 0.05, 13.68], [8.84, 4.48, 4.91], [4.62, 2.53, 8.0], [5.11, 7.17, 13.13], [12.45, 11.81, 13.41], [10.02, 6.93, 5.74], [0.84, 14.02, 3.52], [10.24, 0.65, 6.04], [10.66, 13.61, 12.19]]}}, "density": {"method": "The volume that VASP's r²SCAN+rVV10 gave after the learned potential's quench.", "known_error": "It was about 4% under the measured density in 32 chalcogenide glasses and films.", "g_per_cm3": 3.89}, "thermal_conductivity": {"method": "Calculated by the harmonic theory of Allen and Feldman, in r²SCAN+rVV10 without spin, by our plane-wave PAW DFT code. That relaxed the cell's atoms again at its volume, to 0.003 eV/Å, and found its force constants by perturbation theory, at 300 eV and Γ. They were interpolated to 4×4×4 wavevectors, with the long-ranged forces of the Born charges. A mode's diffusivity sums its couplings to the others by the heat flux, and we gave that sum's delta function a Gaussian's standard deviation of 0.42 meV, which is four spacings of the lower half of the modes. The modes have Bose–Einstein statistics, and the structure is frozen at every temperature. Anharmonicity, the long free paths of sound waves, any electrons' heat and a film's interfaces are left out.", "known_error": "It usually reads low, and it failed its check on changes. For about 35 chalcogenide glasses and films at room temperature, it gave a median of about 0.75 of the measured value, and 0.6 to 1.15 for eight in ten. Most bulk selenides read about 0.7, as did Ge₂Sb₂Te₅, the best-measured film, while one laboratory's films and two Te-rich glasses mostly read high. It followed the changes among bulk Ge–Ga–Se glasses, but among like tellurides it did worse than assuming none. Other temperatures are unchecked, and many such glasses soften or crystallise below 600 K.", "cautions": ["Some of these results are doubtful; see the notes after them."], "at_300_k_w_per_m_k": 0.145, "along_x_y_and_z_at_300_k_w_per_m_k": [0.131, 0.149, 0.156], "by_temperature_w_per_m_k": {"100 K": 0.135, "150 K": 0.141, "200 K": 0.143, "250 K": 0.145, "300 K": 0.145, "400 K": 0.146, "500 K": 0.147, "600 K": 0.147}, "notes_on_the_results": {"cautions": ["In this cell, some interpolated modes away from Γ are imaginary, and are left out."]}}, "dielectric_response": {"method": "Perturbation theory in r²SCAN+rVV10 by our DFT code, on one shifted k-point, with the ions' part from the harmonic modes at Γ. One soft mode can dominate that part in a cell.", "known_error": "These weren't checked against measurements, and defect levels in a quenched cell's gap can inflate them. In 99 chalcogenide cells the electronic constant was a median 6% above that of a method in VASP, and the static one 9%. In this cell, the program warned that the k-points may be too few for this response.", "electronic_dielectric_constant": 8.59, "static_dielectric_constant": 17.5, "mean_born_charges_e": {"As": 2.0, "S": -1.08, "Se": -0.53, "Te": 1.21}}, "run_times": ["r²SCAN+rVV10 relaxation, perturbation theory with a field and Allen–Feldman sums in our DFT code (97 atoms): 876 s on 16 vCPUs (AMD EPYC)."]}